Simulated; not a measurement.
{"property": "migration barrier of a dopant or an impurity", "host": "CaF2", "host_structure": "fluorite-type", "guest": "Ga", "defect": "interstitial Ga", "charge": 3, "unpaired_electrons": 0, "choice_of_charge": "A rough first look in r²SCAN tried the charges +3 and +1. This one was taken as the lowest of those over part of the gap. It needn't be the stable one at a given Fermi level.", "definition": "The highest point of the lowest path that was found on which the guest can travel without end in at least one direction, counted from the defect's lowest form (a form is a relaxed local minimum), at a fixed charge and spin. As for diffusion in equilibrium, the path needn't pass through that form, though a guest that starts there has to get out of it first. The guest may take a host atom's site while that atom stays beside it (within 3.3 Å for the lowest form, unless the path has a lower one, and about 4.7 Å on the way, or 0.3 Å more in the larger cell). It leaves out the energy to form the defect, and any trapping at others.", "method": "Plane-wave PAW DFT in our DFT code, on the host's r²SCAN lattice, with the supercell fixed and all atoms free. Forms were relaxed from many starts and joined by climbing-image elastic bands, in r²SCAN at 420 eV, in 81 sites with one mean-value k-point. The search then went on from its low forms and hops in 324 sites with the Γ point. In all it took 162 relaxations and 137 bands in r²SCAN. r²SCAN's barrier is from single points on the deciding structures, at 520 eV with one mean-value k-point. HSE06's adds to each of those the change from r²SCAN to HSE06 in the 81-site cell, where both relaxed the forms and the bands. HSE06 had no search of its own. The barrier has no spin polarisation. Single points at 420 eV, with the searches' k-points, then tested the lowest form and the highest saddle against r²SCAN's triplet and, if that lay under 2.5 eV above, against a start with opposite spins. Warnings about magnetism can come from those. A charged cell has a uniform background, and no correction, which would nearly cancel in a barrier. There is no zero-point, thermal, spin–orbit or added dispersion term.", "known_errors": "Against measured barriers of interstitials, r²SCAN missed 13 in covalent semiconductors, mostly silicon, by 0.11 eV on average (at worst 0.75 too low); 5 of H, Li and He in TiO₂, SnO₂ and In₂O₃ by 0.42 eV on average (at worst 1.15 too low); and 10 loosely measured ones, most in nitrides, by 0.43 eV on average (at worst 1.15 too low). HSE06 did about as well. None was of a halogen or in HfO₂, ZrO₂ or Al₂O₃, and a measured barrier can include trapping or be along a harder direction. The search can miss a lower form or path. A second one, with other random starts and twice the effort, moved 3 of 97 barriers by over 0.1 eV. VASP, on the same structures, came within 0.02 eV of 18 r²SCAN barriers of closed-shell defects in hosts with a gap, on average, and 0.11 at worst.", "doubts": ["Some of these results are doubtful; see the notes after them."], "migration_barrier_eV": {"r2SCAN": 1.65, "HSE06": 1.59}, "r2SCAN_barrier_is_for_travel": "in all three dimensions", "directions": {"about": "These are r²SCAN's as relaxed, and those by extent count from form A. Directions and planes are in the conventional cell, and stand for their equivalents, which together may span more dimensions than one path does. All but the lowest had a lighter search, and so are upper bounds.", "r2SCAN_barriers_by_extent_of_travel_eV": {"in all three dimensions": 1.65}}, "path": {"about": "Structures and energies here are r²SCAN's as relaxed, before the final single points, and energies count from form A. A letter stands for all of a form's copies by symmetry, and a hop may be taken either way. Up to five of the lowest forms are listed, with those on the path. Other atoms than those named may lie well off their sites.", "forms": {"A": {"r2SCAN_energy_eV": 0.0, "is": "Ga 0.6 Å from a site of Ca, with a displaced Ca atom 3.1 Å from it. Nearest to the guest are 6 F at 1.88 to 1.93 Å."}, "B": {"r2SCAN_energy_eV": 0.26, "is": "Ga between the sites. Nearest to the guest are 6 F at 1.89 to 1.91 Å."}, "C": {"r2SCAN_energy_eV": 0.37, "is": "Ga between the sites. Nearest to the guest are 7 F at 1.92 to 2.04 Å."}, "D": {"r2SCAN_energy_eV": 0.45, "is": "Ga 0.7 Å from a site of Ca, with a displaced Ca atom 3.1 Å from it. Nearest to the guest are 6 F at 1.91 to 1.98 Å."}, "E": {"r2SCAN_energy_eV": 1.2, "is": "Ga between the sites, with a displaced F atom 1.8 Å from it, and a host atom on another element's site. Nearest to the guest are 6 F at 1.82 to 1.95 Å."}, "F": {"r2SCAN_energy_eV": 1.51, "is": "Ga between the sites. Nearest to the guest are 6 F at 1.86 to 1.90 Å."}}, "hops": [{"hop": 1, "between": ["F", "A"], "largest_moves": "Ca by 2.1 Å, Ga by 1.5 Å, F by 1.4 Å, F by 1.1 Å, F by 1.1 Å and F by 1.1 Å", "r2SCAN_energies_along_it_eV": [1.51, 1.65, 1.5, 1.5, 1.32, 1.22, 0.76, 0.72, 0.28, 0.0], "is_the_highest": true}], "a_sequence_of_hops_that_repeats": [1, 1], "at_the_highest_saddle": "Nearest to the guest are 6 F at 1.85 to 1.91 Å."}, "r2SCAN_as_relaxed_by_sites_in_the_supercell_eV": {"81": 2.24, "324": 1.66, "81, for the larger cell's form and saddle": 2.26}, "structures": {"about": "The cells are the host's r²SCAN ones. The atoms are those within 4.5 Å of the guest, in Å from it, as r²SCAN relaxed them. The saddle needn't lie beside the lowest form.", "space_group": "Fm-3m (225)", "conventional_cell_ang": [[5.439, 0.0, 0.0], [0.0, 5.439, 0.0], [0.0, 0.0, 5.439]], "supercell_ang": [[0.0, 0.0, 16.316], [16.316, 0.0, 0.0], [0.0, 16.316, 0.0]], "lowest_form": ["Ga 0.00 0.00 0.00", "F 1.29 -0.43 1.29", "F -1.29 -0.43 -1.29", "F 1.12 -1.07 -1.12", "F -1.13 -1.06 1.13", "F 0.97 1.36 -0.97", "F -0.96 1.37 0.96", "Ca 0.01 3.15 -0.01", "F 1.51 2.34 1.50", "F -1.50 2.34 -1.51", "Ca -2.80 -2.20 -0.01", "Ca 0.01 -2.20 2.80", "Ca 0.00 -2.21 -2.81", "Ca 2.81 -2.21 0.00", "F 1.37 -3.35 1.36", "F -1.36 -3.35 -1.37", "Ca -2.75 0.59 2.75", "Ca 2.76 0.60 -2.76", "Ca -2.78 0.68 -2.78", "Ca 2.78 0.68 2.78", "F -1.38 -3.58 1.38", "F 1.39 -3.58 -1.39", "F -3.99 -0.74 1.35", "F -1.35 -0.74 3.99", "F 1.36 -0.74 -3.99", "F 3.99 -0.74 -1.36", "F -4.02 -0.75 -1.38", "F 4.02 -0.75 1.37", "F -1.37 -0.75 -4.02", "F 1.38 -0.75 4.02"], "highest_saddle": ["Ga 0.00 0.00 0.00", "F -0.60 -0.64 -1.62", "F 0.59 0.59 1.67", "F -0.15 1.72 -0.76", "F 0.28 -1.71 0.75", "F -1.69 -0.03 0.86", "F 1.72 -0.05 -0.83", "Ca 1.91 1.90 0.39", "Ca -1.73 -2.13 -0.25", "F -3.00 -0.27 -1.32", "F 3.02 0.17 1.40", "F 0.21 3.04 1.41", "F -0.07 -3.05 -1.52", "Ca -1.52 1.22 -2.80", "Ca -1.28 1.46 2.87", "Ca 1.27 -1.54 -2.84", "Ca 1.51 -1.31 2.84", "F -2.65 2.55 1.40", "F -2.64 2.63 -1.36", "F 2.71 -2.60 -1.37", "F 2.68 -2.71 1.41", "F -0.03 -0.07 -4.09", "F 0.03 -0.01 4.13", "F 2.80 2.78 -1.36", "F -2.88 -2.81 1.44", "Ca -1.40 4.07 0.11", "Ca -4.11 1.32 -0.07", "Ca 1.43 -4.08 -0.11", "Ca 4.14 -1.42 0.12"]}, "notes_on_the_results": {"doubts": ["r²SCAN's barrier changed by -0.60 eV from the smaller supercell to the larger, so it may not be converged in the cell's size."]}, "warnings_in_any_run_including_those_set_aside": {"cutoff_below_recommended": "The cutoff of 420 eV is below the recommended 500 eV.", "barrier_in_doubt": "The path is highest at an end point, so it has no barrier, to the accuracy of force_tolerance.", "neb_end_point": "The first end point is at least 0.281 eV higher than another geometry on the same side of the energy maximum, so the barrier from this end point is underestimated."}, "run_times": ["a first look at one charge, with several r²SCAN relaxations side by side, in our DFT code (82 atoms): 117 s on 16 vCPUs (AMD EPYC).", "a stretch of the search, which is many r²SCAN relaxations and elastic bands, in our DFT code, 4 runs (82 to 325 atoms): 628 to 6,397 s each on 16 vCPUs (AMD EPYC).", "r²SCAN single point, in our DFT code, 2 runs (82 atoms): 22 to 24 s each on 16 vCPUs (AMD EPYC).", "r²SCAN single point, at the higher cutoff and on the finer mesh, in our DFT code, 2 runs (325 atoms): 152 to 158 s each on 16 vCPUs (AMD EPYC).", "relaxations in r²SCAN and then in HSE06, in our DFT code (82 atoms): 67 s on 16 vCPUs (AMD EPYC).", "elastic bands in r²SCAN and then in HSE06, with their ends' relaxations, in our DFT code (82 atoms): 449 s on 16 vCPUs (AMD EPYC).", "HSE06 single point, in our DFT code (82 atoms): 51 s on 16 vCPUs (AMD EPYC).", "r²SCAN single points that test a closed shell against spin-polarised states, in our DFT code, 3 runs (82 to 325 atoms): 53 to 379 s each on 16 vCPUs (AMD EPYC)."]}